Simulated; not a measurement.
{"formula": "ScNiIrSi3", "space_group": "I4/mmm", "property": "plasma frequency and Fermi velocity", "method": {"name": "r²SCAN", "program": "The DFT code and BoltzTraP2 26.3.1", "known_error": "In our tests on 28 metals, its plasma frequencies missed the measured ones by 13% in the median and were mostly too high, most of all in the magnets Fe and FeSn, at 1.7 and 2.6 times the measured."}, "notes": ["BoltzTraP2 interpolated the bands from 119 irreducible k-points. The sums over the Fermi surface are at 300 K, without spin–orbit coupling. The plasma frequency is Drude's, unscreened. All electrons are taken to have one mean free path λ, which isn't calculated. Correlations that make electrons heavier are left out."], "structure": {"cell": {"a": 3.926, "c": 23.344}, "sites": [["Sc", "4e", 0, 0, 0.1464], ["Ni", "4e", 0, 0, 0.4027], ["Ir", "4d", 0, 0.5, 0.25], ["Si", "4e", 0, 0, 0.3077], ["Si", "8g", 0, 0.5, 0.0507]], "relaxed_in": "r²SCAN", "starting_structure": "a calculated one, made by putting other elements into a structure from the Materials Project or the Crystallography Open Database and relaxing it with the learned potential PET-OMat"}, "values": {"plasma_frequency_eV": 3.57, "rms_fermi_velocity_1e5_m_per_s": 4.65, "resistivity_times_mean_free_path_1e-16_ohm_m2": 18.5, "lowest_plasma_frequency_eV": 2.87, "highest_plasma_frequency_eV": 3.88, "resistivity_times_mean_free_path_along_best_axis_1e-16_ohm_m2": 15.7, "resistivity_times_mean_free_path_along_worst_axis_1e-16_ohm_m2": 29.2}, "ground_state": {"method": "r²SCAN", "program": "dft", "energy_above_hull_meV_per_atom": 37, "magnetic_order": "none"}, "notes_on_the_results": {"notes": ["The plasma frequency is 3.88 eV in the ab plane and 2.87 along c, with a root mean square of 3.57. On their own k-mesh, these sums have 0.34 states per eV and atom at the Fermi level.", "The resistivity times λ is 15.7 × 10⁻¹⁶ Ω m² in the ab plane and 29.2 along c, with a harmonic mean of 18.5."]}, "run_times": {"this_property": ["r²SCAN single point with band energies (12 atoms, 256 k-points, bands at 51 k-points): 16 s on 4 vCPUs (AMD EPYC).", "r²SCAN single point with band energies, 2 runs (12 atoms, 256 k-points): 12 s (bands at 119 k-points) and 14 s (bands at 320 k-points) on 16 vCPUs (AMD EPYC).", "BoltzTraP2, band interpolation and Boltzmann transport, 2 runs (12 atoms, 7 bands): 3 s (51 irreducible k-points) and 3 s (119 irreducible k-points) on 4 vCPUs (AMD EPYC).", "Together these used 8.4 vCPU-minutes."]}}